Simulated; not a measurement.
{"film": "amorphous In–Zn oxide (In:Zn = 1:2)", "defect": "an added water molecule", "series": "Water molecules in amorphous In–Zn oxide (In:Zn = 1:2), from site to site", "method": "Plane-wave PAW DFT in our DFT code, at the one k-point (¼, ¼, ¼) and at the film's own fixed lattice. r²SCAN found the structures, with the middle of a smooth cutoff at 330 eV in the searches and then at 540 eV. HSE06, DD-PBE0 and HISS are single points at those structures, at 510 eV. DD-PBE0 has 1/ε∞ = 0.249 of exact exchange, by the film's calculated ε∞, and HISS is a double range-separated hybrid. An even number of electrons was relaxed without spin, and then tested for a lower magnetic state in r²SCAN, but not in the hybrids. \"HSE06, relaxed\" is no single point, but has each structure converged again in HSE06. At each charge DFT relaxed starting structures about the site. Where a first round of those gave a form of the wanted sort, with an even number of electrons, a learned potential proposed more. The lowest form of that sort was taken, which needn't be the lowest in the cell. Where hops were searched, it then settled, step by step, into any lower minimum that it reaches with its charge kept, either over less than 0.2 eV or, if that minimum is no hop away, by a way no higher than its lowest hop. The film wasn't annealed about it. Only the neutral molecule was searched, whole or split into two hydroxyls. For those, each H in turn was also tried on every O within 6 Å of the chosen one, so they needn't be neighbours. The first starts lay within about 3.5 Å of the chosen O, and were followed wherever they relaxed to. No dispersion correction was added, which would lower a molecule's energy in the film. Its turning and rattling are treated as harmonic vibrations, which is crude in a wide void. A formation energy counts from the free molecule at rest. The edges are from a 2×2×2 mesh through Γ. Electrons that spread over more than a quarter of the atoms are the band's, and give no value. Atoms' charges and spins, lengths and harmonic wavenumbers are r²SCAN's, the last with all but the defect's own atoms held. A free energy adds the ideal gases, those atoms' modes and an O₂'s spin states, less the chosen O's three modes for each O of the film that those atoms include or replace, and no other change in the film's vibrations or edges. To see whether the glass itself had relaxed, each of r²SCAN's forms was undone and relaxed, which can miss a gain. A form one hop away wasn't, and may include one. It's the end of a hop that was recorded, and others may end lower. In, Ga and Zn count as bonded to O, F or N within 2.65, 2.35 and 2.5 Å, and to Cl within 0.35 more. Two anions are bonded within 2.1 Å, or 2.3 with Cl. A metal's count of O leaves out an added O₂. Its bond to O is broken or made if it passes that length by 0.15 Å on both sides. Coordinates are in Å from the middle of the defect's anions, or from the O that has most of a lone hole, as are a form's distances to the chosen site and to other forms. The film's change leaves out any atom that is added or taken out, with its bonds.", "film's_making": "The film is modelled by 7 cubic, periodic and stoichiometric cells of 156 atoms, with no surface and no hydrogen of their own. A learned potential cooled each from a melt, at 10 K/ps from 1,900 to 700 K, at no pressure. 1 more of this film's cells was dropped for beginning to crystallise. r²SCAN relaxed the cells to zero pressure, though a cube keeps a shear stress of about 1 GPa, and aged them: it put a vacancy (neutral, and +2) or a proton at each O, or a hydride beside each metal atom, relaxed, undid that and relaxed again, and kept any form that was over 0.04 eV lower with no O–O or metal–metal bond. A wider search can still find lower ones. A sputtered or ALD film isn't made so, and its structure may differ.", "known_errors": "At 30 sites of ten such defects in three compositions, r²SCAN's search was repeated with up to twice the starts and other random shakes. Of their 55 forms, 51 kept their energy within 0.05 eV. The other four differed by 0.3 to 0.5 eV (20 to 35% of r²SCAN's mean gap), two each way, so a search can miss a lower form. In cells four times as large, relaxed again in r²SCAN at the lower cutoff and with no new search, 55 formation energies moved by 0.13 eV, and 39 levels by 0.12 (root mean squares; both about 9% of that gap). Those of charged added O, of two holes and of two trapped electrons moved by up to 0.5. At the same structures, 16 r²SCAN levels differed in VASP by 0.04 eV, and 47 formation energies by 0.08 (root mean squares; 3 and 6% of that gap).", "lab_check": "No energy or level of this defect in an amorphous film was compared with a measurement, so those and their trends with composition are unchecked. In crystals, the enthalpies of making Zn(OH)₂, GaOOH and In(OH)₃ from their metals' oxides and water vapour were compared with measured ones, at 298 K and with r²SCAN's harmonic modes. HSE06's were 20% off (0.14 eV for each H₂O; a root mean square), within our bar of 0.2 eV, DD-PBE0's 19%, HISS's 18% and r²SCAN's 6%. HSE06's changes between metals were off by 97% of the measured changes (0.2 eV), which misses our bar of 50%, mostly as it binds GaOOH's water too weakly. The other hybrids' were about as far off, and r²SCAN's by 25%.", "cell": {"atoms": "In24 Zn48 O84", "side_Å": 12.48, "film's_density_g/cm³": 6.17}, "site": "cell 5, site 106, an O that was chosen beside its cell's widest void", "cell's_gap_eV": {"r²SCAN": 0.97, "HSE06": 2.05, "DD-PBE0": 2.73, "HISS": 2.95, "HSE06, relaxed": 2.1}, "charges": [{"charge": "0", "starting_structures": "170", "it_is": "two hydroxyls", "its_anions": [{"atom": "O", "its_metals_(and_how_many_O_each_has)": "Zn at 2.02 Å (4 O), In at 2.15 Å (6 O), In at 2.26 Å (6 O)", "Bader_charge_e": -1.29}, {"atom": "O", "its_metals_(and_how_many_O_each_has)": "Zn at 2.01 Å (5 O), Zn at 2.04 Å (4 O), In at 2.16 Å (6 O)", "Bader_charge_e": -1.27}], "hydrogen": [{"nearest_O_Å": 0.978, "next_O_Å": 1.92, "between_those_O_Å": 2.82, "nearest_O's_metals": "Zn at 2.01 Å (5 O), Zn at 2.04 Å (4 O), In at 2.16 Å (6 O)", "other_H_Å": 7.376, "Bader_charge_e": 0.6}, {"nearest_O_Å": 1.004, "next_O_Å": 1.65, "between_those_O_Å": 2.64, "nearest_O's_metals": "Zn at 2.02 Å (4 O), In at 2.15 Å (6 O), In at 2.26 Å (6 O)", "other_H_Å": 7.376, "Bader_charge_e": 0.61}], "from_the_chosen_site_Å": 6.27, "film's_change": {"furthest_move": "O by 0.57 Å", "move_over_0.5_Å": "2 O", "bonds_broken": "2 Zn–O", "bonds_made": "1 In–O and 1 Zn–O"}, "atoms_within_3.5_Å_xyz": "O 0.23 -1.17 -0.14; Zn -1.24 0.05 0.33; O -0.54 1.83 -0.18; In -0.29 -0.60 -2.41; O -2.23 -0.53 -1.32; In 2.33 -1.25 -0.64; O 1.69 0.26 -2.15; In 1.64 2.07 -0.82; O 2.74 0.49 0.54; O -1.88 -0.38 2.11; Zn 0.12 2.38 1.69; In 0.03 -2.70 1.31; Zn 2.15 -0.17 2.32; O 0.89 1.12 2.98; O -0.77 1.53 -2.97; O 0.77 -1.53 2.97", "its_own_atoms'_wavenumbers_cm⁻¹": [3468, 2947, 1196, 1025, 909, 806, 508, 460, 404, 357, 326, 322], "formation_energy_eV": {"r²SCAN": -1.11, "HSE06": -0.81, "DD-PBE0": -0.83, "HISS": -1.06, "HSE06, relaxed": -0.81}, "to_add_for_a_free_energy_eV": {"against": "0.01 bar of H₂O", "100 °C": 0.88}, "lowest_form_of_the_other_sort": {"it_is": "a whole molecule", "its_anions": [{"atom": "O", "its_metals_(and_how_many_O_each_has)": "Zn at 2.17 Å (6 O), Zn at 2.40 Å (5 O)", "Bader_charge_e": -1.25}], "hydrogen": [{"nearest_O_Å": 1.036, "next_O_Å": 1.53, "between_those_O_Å": 2.56, "nearest_O's_metals": "Zn at 2.17 Å (6 O), Zn at 2.40 Å (5 O)", "other_H_Å": 1.607, "Bader_charge_e": 0.63}, {"nearest_O_Å": 0.977, "next_O_Å": 1.98, "between_those_O_Å": 2.96, "nearest_O's_metals": "Zn at 2.17 Å (6 O), Zn at 2.40 Å (5 O)", "other_H_Å": 1.607, "Bader_charge_e": 0.59}], "from_the_chosen_site_Å": 2.62, "film's_change": {"furthest_move": "O by 1.00 Å", "move_over_0.5_Å": "2 O and 1 Zn", "bonds_broken": "2 Zn–O", "bonds_made": "3 Zn–O"}, "atoms_within_3.5_Å_xyz": "O 0.00 0.00 0.00; H 0.20 0.58 -0.77; H -0.29 0.63 0.77; Zn -1.69 -1.21 -0.63; Zn 1.92 -0.92 1.11; O -0.51 1.61 1.93; O -1.96 -1.32 1.43; O 2.70 -0.53 -0.63; O -2.67 0.82 -0.82; O 0.57 1.74 -2.32; Zn 2.31 1.33 -1.40; Zn -2.77 0.54 1.20; O -1.09 -0.52 -2.88; O 2.08 0.77 2.21; O 0.79 -2.32 1.98; Zn 1.27 2.48 1.49; O -0.95 -2.97 -1.02; In -1.75 1.45 -2.57; Zn 0.23 -3.41 0.42", "its_own_atoms'_wavenumbers_cm⁻¹": [3479, 2391, 1630, 1162, 867, 714, 303, 276, 202], "formation_energy_eV": {"r²SCAN": -0.47, "HSE06": -0.15, "DD-PBE0": -0.16, "HISS": -0.27, "HSE06, relaxed": -0.14}, "to_add_for_a_free_energy_eV": {"against": "0.01 bar of H₂O", "100 °C": 0.83}}}], "two_hydroxyls_over_the_whole_molecule_eV": {"r²SCAN": -0.64, "HSE06": -0.67, "DD-PBE0": -0.67, "HISS": -0.79, "HSE06, relaxed": -0.67}, "note_on_the_runs": "A run of rough relaxations has up to four, with the time of all and the steps of the longest.", "run_times": ["rough r²SCAN relaxations of a search, in our DFT code, 46 runs (156 to 159 atoms): 65 to 1,850 s each on 4 vCPUs (AMD EPYC, Intel Xeon).", "relaxations with a learned potential, and not DFT (159 atoms): 6 s on one shared H100.", "r²SCAN relaxation and single point, in our DFT code, 2 runs (159 atoms): 133 to 178 s each on 8 vCPUs (AMD EPYC).", "single points in HSE06, DD-PBE0, HISS, with the search for lower states, in our DFT code, 2 runs (159 atoms): 36 to 48 s each on one H100.", "HSE06 relaxation and single point, in our DFT code, 2 runs (159 atoms): 21 to 23 s each on one H100.", "r²SCAN force constants by finite differences, in our DFT code, 3 runs (156 to 159 atoms): 226 to 779 s each on 8 vCPUs (AMD EPYC).", "the molecule H₂O in each method, with its modes, in our DFT code (3 atoms): 346 s on 8 vCPUs (Intel Xeon).", "rough r²SCAN relaxations of a search, in our DFT code (156 atoms): 45 s on 8 vCPUs (AMD EPYC).", "r²SCAN relaxation and single point, in our DFT code (156 atoms): 11 s on one H200.", "single points in HSE06, DD-PBE0, HISS, with the search for lower states, in our DFT code (156 atoms): 35 s on one H200.", "HSE06 relaxation and single point, in our DFT code (156 atoms): 19 s on one H200.", "single points in r²SCAN, HSE06, DD-PBE0, HISS, with the search for lower states, in our DFT code (156 atoms): 94 s on one H200.", "single points in HSE06, with the search for lower states, in our DFT code (156 atoms): 32 s on one H200."]}